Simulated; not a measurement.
{"formula": "CaRh2Al", "space_group": "P4/mmm", "property": "relaxed structure and formation energy", "method": {"name": "r²SCAN", "program": "dft", "known_error": "On alloys and other crystals with few anions or none in our tests, it missed measured formation enthalpies by 0.05 eV per atom and volumes by 1.5% on average. Its competing phases and elements may have used any of our builds. Put on one zero, their energies agreed within 0.13 meV per atom in nine of ten, but about one magnetic run in fifty ended in another state."}, "notes": ["A learned potential took the relaxation's first steps, and DFT finished it. No distortion of lower symmetry was looked for, except any that an order of spins or orbitals brings, so the crystal may be unstable against one.", "The hull is built from a list of measured and predicted phases of these elements, in the same method. Most of those were relaxed by a learned potential and then loosely by DFT, which in a few left the potential's cell as it was.", "In our tests the cohesive energies of 22 transition metals missed by 0.4 eV per atom on average, and a compound carries its elements' errors in proportion.", "The states at the Fermi level are averaged over about 0.1 eV.", "The formation energy is relative to fcc Ca, fcc Rh and fcc Al.", "Our list of phases has no other structure of this formula, so none was compared."], "structure": {"cell": {"a": 3.109, "c": 6.69}, "sites": [["Ca", "1a", 0, 0, 0], ["Rh", "2h", 0.5, 0.5, 0.2927], ["Al", "1b", 0, 0, 0.5]], "relaxed_in": "r²SCAN", "before_relaxation": {"source": "a calculated one from the Alexandria database", "space_group": "P4/mmm", "cell": {"a": 3.132, "c": 6.758}, "sites": [["Ca", "1a", 0, 0, 0], ["Rh", "2h", 0.5, 0.5, 0.2927], ["Al", "1b", 0, 0, 0.5]]}}, "values": {"formation_energy_eV_per_atom": -0.683, "energy_above_hull_meV_per_atom": 99, "cohesive_energy_eV_per_atom": 4.82, "band_gap_eV": 0.0, "states_at_fermi_level_per_eV_per_atom": 0.37, "unenhanced_sommerfeld_coefficient_mJ_per_K2_per_mol_of_atoms": 0.87, "density_g_per_cm3": 7.01, "volume_Å3_per_atom": 16.17, "magnetic_order": "none", "dimensions_of_bonding": 3, "is_polar": false, "nearest_neighbours_Å": {"Rh–Al": 2.6, "Ca–Rh": 2.94}, "neighbours": {"Ca": "8 Rh at 2.94 Å and 4 Ca at 3.11 Å", "Rh": "4 Al at 2.60 Å, 5 Rh (1 at 2.77 and 4 at 3.11 Å) and 4 Ca at 2.94 Å", "Al": "8 Rh at 2.60 Å [cube]"}, "shortest_distances_of_other_pairs_Å": {"Al–Al": 3.11, "Ca–Al": 3.34}, "lowest_mixture_of_other_formulas": [{"formula": "RhAl", "space_group": "Pm-3m", "share_of_atoms": 0.5, "formation_energy_eV_per_atom": -1.167, "structure_is_from": "the Materials Project"}, {"formula": "CaRh2", "space_group": "P6_3/mmc", "share_of_atoms": 0.281, "formation_energy_eV_per_atom": -0.448, "structure_is_by_analogy": true}, {"formula": "Ca5Rh2", "space_group": "C2/c", "share_of_atoms": 0.219, "formation_energy_eV_per_atom": -0.333, "structure_is_from": "Alexandria"}], "energy_above_that_mixture_meV_per_atom": 99}, "notes_on_the_results": {"notes": ["No lower state came from starting with parallel spins."]}, "run_times": {"relaxation_and_ground_state": ["The learned potential PET-MAD, first guess at the structure, which DFT may not use (4 atoms): 17 s on 4 vCPUs (Intel Xeon).", "r²SCAN single point, 4 runs (4 atoms): from 5 s to 8 s (both of those: 486 k-points, spin-polarised, light settings) on 4 vCPUs (AMD EPYC), summing to 24 s.", "r²SCAN relaxation (4 atoms, 576 k-points, 5 steps): 6 s on 4 vCPUs (AMD EPYC).", "r²SCAN relaxation (4 atoms, 3,150 k-points, 6 steps): 9 s on 16 vCPUs (AMD EPYC).", "r²SCAN single point with band energies (4 atoms, 648 k-points, bands at 306 k-points): 13 s on 4 vCPUs (AMD EPYC).", "Together these used 6.4 vCPU-minutes."]}}